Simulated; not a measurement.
{"formula": "Sc2Au", "space_group": "Pnma", "property": "orbital make-up of the electronic states", "method": {"name": "r²SCAN, with Löwdin's projections of the states", "program": "our DFT code", "known_error": "In our tests on 61 crystals, our DFT code and VASP agreed within 0.05 eV on a centre and 1 point on a share nine times in ten, but another choice of orbitals often changes a share by 10 to 60% of itself, and typically moves a centre by 0.1 eV, or by 0.3 for an early metal's d and 0.7 for a metal's p."}, "notes": ["Our DFT code projects the states on free atoms' orbitals, made orthogonal by Löwdin's method, and our own script averages over energy, so counts and shares are approximate.", "A shell's centre is the mean energy of the middle 80% of its filled states, over all its element's atoms, and its marks are the means around their 10% and 90% points. Its count includes its share of the bonds, so a formally empty shell has one too.", "Energies are from the Fermi level, and states are counted down to −12 eV, or −17 for Sc 3d. A shell may have gaps between its marks, so its centre is a mean and needn't be a level. Weight in a distant band can pull a mark far out, and the centre too.", "Densities of states are of both spins, and are converged to about 5%, except beside narrow peaks and in dips. Those at the Fermi level are averaged over about 0.1 eV, so beside a steep edge they take in its tail.", "The rest of the states lies in shells that aren't named, such as most elements' outer s, or in no orbital, as between the atoms. Most metals' empty p shells aren't projected on, so their neighbours' counts and shares take in part of that weight.", "The d shell of Sc is wide enough to take in part of the neighbours' states, so its weight in the filled states and at the Fermi level can be too high.", "These states are calculated without spin–orbit coupling, which would split Au 5d."], "values": {"filled_shells": {"Sc 3d": {"electrons_per_atom": 1.9, "centre_eV": -1.57, "lower_mark_eV": -5.3, "upper_mark_eV": -0.2}, "Au 5d": {"electrons_per_atom": 9.5, "centre_eV": -5.31, "lower_mark_eV": -5.6, "upper_mark_eV": -5.0}}, "states_at_the_fermi_level_per_eV_per_atom": 0.57, "mean_states_per_eV_per_atom_in_ranges_from_the_fermi_level": {"−1.5 to 0 eV": 0.77, "−0.3 to 0 eV": 0.9, "0 to 0.3 eV": 0.7, "0 to 1.5 eV": 1.2}, "shares_at_the_fermi_level_percent": {"Sc 3d": 75, "Au 5d": 3, "the rest": 22}, "states_at_the_fermi_level_per_eV_per_atom_of_its_element": {"Sc 3d": 0.64, "Au 5d": 0.047}}, "structure": {"cell": {"a": 6.552, "b": 4.671, "c": 8.334}, "sites": [["Sc", "4c", 0.016, 0.25, 0.1843], ["Sc", "4c", 0.1535, 0.25, 0.5781], ["Au", "4c", 0.2425, 0.25, 0.9018]], "relaxed_in": "r²SCAN", "starting_structure": "a calculated one from the Materials Project"}, "ground_state": {"method": "r²SCAN", "program": "our DFT code", "energy_above_hull_meV_per_atom": 0, "magnetic_order": "none"}, "notes_on_the_results": {"notes": ["Within 1.5 eV of the Fermi level the density of states, per eV and atom and averaged over about 0.1 eV, is highest (2.58) at +1.00 eV. It stays above half of that from +0.83 to +1.48 eV. Within 1.5 eV of the Fermi level it is lowest (0.24) at +0.55 eV."]}, "run_times": {"this_property": ["Our DFT code, r²SCAN single point with density of states (12 atoms, 240 k-points, 1,120-point k-mesh for the density of states): 37 s on 16 vCPUs (AMD EPYC)."]}}